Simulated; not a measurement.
{"formula": "VNiPt6", "space_group": "P4/mmm", "property": "relaxed structure and formation energy", "method": {"name": "r²SCAN", "program": "our DFT code", "known_error": "On magnetic metals in our tests, it missed measured formation enthalpies by 0.08 eV per atom and volumes by 2% on average. Its competing phases and elements may have used any of our builds. Put on one zero, their energies agreed within 0.13 meV per atom in nine of ten, but about one magnetic run in fifty ended in another state."}, "notes": ["A learned potential took the relaxation's first steps, and DFT finished it. No distortion of lower symmetry was looked for, except any that an order of spins or orbitals brings, so the crystal may be unstable against one.", "The values with spin–orbit coupling rest on a further run, with no atom moved and the spins started along c. All the others leave it out. In our tests on six compounds, our DFT code and VASP differed by 0.01 eV per atom on average in the coupling's effect on the formation energy.", "The hull is built from a list of measured and predicted phases of these elements, in the same method. Most of those were relaxed by a learned potential and then loosely by DFT, which in a few left the potential's cell as it was.", "In our tests the cohesive energies of 22 transition metals missed by 0.4 eV per atom on average, and a compound carries its elements' errors in proportion.", "The states at the Fermi level are averaged over about 0.1 eV.", "A label such as Pt1 counts that element's sites, in the structure's order.", "The formation energy is relative to bcc V, ferromagnetic fcc Ni and fcc Pt.", "Our list of phases has no other structure of this formula, so none was compared.", "r²SCAN can give a metal moments that are too large, or that the real one lacks, and can choose the wrong order."], "values": {"formation_energy_eV_per_atom": -0.335, "energy_above_hull_meV_per_atom": 0, "cohesive_energy_eV_per_atom": 5.76, "band_gap_eV": 0.0, "states_at_fermi_level_per_eV_per_atom": 1.0, "unenhanced_sommerfeld_coefficient_mJ_per_K2_per_mol_of_atoms": 2.35, "density_g_per_cm3": 18.32, "volume_Å3_per_atom": 14.5, "magnetic_order": "antiferromagnetic", "kind_of_order_is_decided_in_this_method": true, "net_moment_μB_per_formula_unit": 0.0, "formation_energy_with_spin_orbit_eV_per_atom": -0.319, "band_gap_with_spin_orbit_eV": 0.0, "states_at_fermi_level_with_spin_orbit_per_eV_per_atom": 1.04, "dimensions_of_bonding": 3, "is_polar": false, "nearest_neighbours_Å": {"Pt–Pt": 2.72, "V–Pt": 2.72, "Ni–Pt": 2.74}, "neighbours": {"V": "12 Pt (8 at 2.72 and 4 at 2.74 Å) [cuboctahedron]", "Ni": "12 Pt (4 at 2.74 and 8 at 2.75 Å) [cuboctahedron]", "Pt1": "8 Pt at 2.72 Å and 4 V at 2.74 Å [cuboctahedron]", "Pt2": "4 Ni at 2.74 Å and 8 Pt at 2.75 Å [cuboctahedron]", "Pt3": "2 V at 2.72 Å, 8 Pt (2 at 2.72, 4 at 2.74 and 2 at 2.75 Å) and 2 Ni at 2.75 Å [cuboctahedron]"}, "shortest_distances_of_other_pairs_Å": {"V–Ni": 3.86, "V–V": 3.88, "Ni–Ni": 3.88}, "lowest_mixture_of_other_formulas": [{"formula": "VPt5", "space_group": "Cmmm", "share_of_atoms": 0.5, "formation_energy_eV_per_atom": -0.39, "structure_is_from": "Alexandria"}, {"formula": "NiPt2", "space_group": "I4/mmm", "share_of_atoms": 0.25, "formation_energy_eV_per_atom": -0.125, "structure_is_from": "Alexandria"}, {"formula": "VNiPt4", "space_group": "Cmmm", "share_of_atoms": 0.25, "formation_energy_eV_per_atom": -0.4, "structure_is_by_analogy": true}], "energy_above_that_mixture_meV_per_atom": -9}, "structure": {"cell": {"a": 3.875, "c": 7.725}, "sites": [["V", "1a", 0, 0, 0], ["Ni", "1b", 0, 0, 0.5], ["Pt", "1c", 0.5, 0.5, 0], ["Pt", "1d", 0.5, 0.5, 0.5], ["Pt", "4i", 0, 0.5, 0.248]], "relaxed_in": "r²SCAN", "before_relaxation": {"source": "a calculated one from the Alexandria database", "space_group": "P4/mmm", "cell": {"a": 3.903, "c": 7.774}, "sites": [["V", "1a", 0, 0, 0], ["Ni", "1b", 0, 0, 0.5], ["Pt", "1c", 0.5, 0.5, 0], ["Pt", "1d", 0.5, 0.5, 0.5], ["Pt", "4i", 0, 0.5, 0.2469]]}}, "run_times": {"relaxation_and_ground_state": ["The learned potential PET-OMat, first guess at the structure, which DFT may not use (8 atoms): 8 s on 4 vCPUs (AMD EPYC).", "Our DFT code, r²SCAN single point, 13 runs: from 7 s (8 atoms, 384 k-points, light settings) to 52 s (16 atoms, 196 k-points, spin-polarised, light settings) on 4 vCPUs (AMD EPYC), summing to 5.1 min.", "Our DFT code, r²SCAN single point, 6 runs (spin-polarised): from 15 s (16 atoms, 192 k-points, light settings) to 46 s (32 atoms, 100 k-points, light settings) on 16 vCPUs (AMD EPYC), summing to 2.5 min.", "Our DFT code, r²SCAN relaxation (8 atoms, 384 k-points, spin-polarised, 4 steps): 12 s on 16 vCPUs (AMD EPYC).", "Our DFT code, r²SCAN single point with band energies (16 atoms, 392 k-points, bands at 100 k-points, spin-polarised): 47 s on 16 vCPUs (AMD EPYC).", "Our DFT code, r²SCAN single point with density of states (16 atoms, 108 k-points, 864-point k-mesh for the density of states, spin-polarised): 27 s on 16 vCPUs (AMD EPYC).", "Our DFT code, r²SCAN+SOC single point with density of states (16 atoms, 108 k-points, 864-point k-mesh for the density of states): 88 s on 16 vCPUs (AMD EPYC).", "Together these used 1.8 vCPU-hours."]}}